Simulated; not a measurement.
{"film": "amorphous In–Ga–Zn oxide (In:Ga:Zn = 2:1:3)", "defect": "one added H", "method": "Plane-wave PAW DFT in VASP 6.6.1, with the potentials In_d, Ga_d_GW, Zn, O and H, at 450 eV, in a periodic amorphous cell of about 72 metal atoms, made self-consistent at the one k-point (¼, ¼, ¼). Each run begins with a rough one in PBEsol, which in a charged cell gives a BRMIX warning, as it starts from neutral atoms. Every run is a single point at a structure that r²SCAN relaxed in our DFT code, in a cell that a learned potential had quenched. A defect's structure is a minimum from a search about one site. It needn't be the lowest there, nor its charge the stable one. The cell has one defect for about 100 O, and a uniform background cancels any charge. Its O are matched to the perfect film's by the least movement, which also names any vacant site, and a distance from the defect is from the nearest of that site and its H. r²SCAN and LAK are meta-GGAs, and HSE06 is a screened hybrid. A shift is a core electron's binding energy, as XPS sees it, less its element's mean in the perfect cell. An initial-state shift has no hole, and is that of the depth of r²SCAN's 1s level, for the metals too. A shift with the hole comes from the cost in total energy of taking an electron from one atom's O 1s, In 3d, Ga 2p or Zn 2p shell and out of the cell, while the valence electrons relax, without spin, and the atoms and the other core electrons are held. That cost less the 1s level's depth is set against its mean over eight O, or two atoms of that metal, drawn at random from the perfect cell, and the difference is added to the initial-state shift. A defect's cell is aligned with the perfect one on the levels of the half of the atoms that lie furthest from the defect. The atoms described are any hydroxyl's O, the nearest metal to any H on metal and, where electrons are trapped, the nearby metal or pair of metals whose spheres gain most s electrons in r²SCAN. Beside an H, those must also match the metals that hold the electrons in our DFT code. If that leaves no O or no metal, the most changed one is added, which is that within 4 Å whose 1s level the defect moves most, up or down. In, Ga and Zn count as bonded to O within 2.65, 2.35 and 2.5 Å, and to H within 2.45, 2.2 and 2.25, and H to O within 1.3.", "film's_making": "The film is modelled by 7 cubic, periodic and stoichiometric cells of 162 atoms, with no surface and no hydrogen of their own. A learned potential cooled each from a melt, at 10 K/ps from 1,900 to 700 K, at no pressure. 3 more of this film's cells were dropped for beginning to crystallise. r²SCAN relaxed the cells to zero pressure, though a cube keeps a shear stress of about 1 GPa, and aged them: it put a vacancy (neutral, and +2) or a proton at each O, or a hydride beside each metal atom, relaxed, undid that and relaxed again, and kept any form that was over 0.04 eV lower with no O–O or metal–metal bond. A wider search can still find lower ones. A sputtered or ALD film isn't made so, and its structure may differ.", "known_errors": "An initial-state shift can have the wrong sign beside a defect: in our first 450 or so defects, r²SCAN's hole added 0.4 to 1.0 eV at a hydroxyl, and took 0.3 to 1.0 eV from a metal with trapped electrons, 0.2 ± 0.1 from a hydride's metal and 0.1 ± 0.2 from an O beside a vacancy. Beside a charged defect that was alone, with no free carriers, the shifts would be roughly 0.2 eV higher for each positive charge and lower for each negative one, which can be 100% of them, and that isn't added. The few drawn atoms leave the zero of the shifts with a hole unsure by about 0.04 eV, or 8% of a shift of 0.5 eV. In five defects' cells, a cutoff of 600 eV or four k-points moved r²SCAN's shifts by at most 0.01 eV, or 2% of their mean size. Between gases, such shifts were within about 5% of those of PySCF with all electrons, though each metal had only two or three gases. No larger cell was tried, and no second code has repeated a film.", "lab_check": "Against hydroxyls' measured O 1s shifts in eight crystalline hydroxides and oxyhydroxides, r²SCAN's were 14% (0.16 eV) off on average, mostly too small, which passes our bar of 25%. LAK's and HSE06's were 12% off. In amorphous InGaZnO₄, ZnGa₂O₄ and ZnAl₂O₄, seven separations of O 1s from a metal's line, less the same in that metal's own oxide, were 92% (0.23 eV) off in r²SCAN, which misses that bar, though the sources themselves scatter by 0.1 to 0.3 eV. The shifts of metal–metal bonds in GaSe and InSe had the right sign and were 33% too small, but are too few for a test. No shift at a vacancy or a hydride was checked.", "series": "XPS shifts: added H atoms in amorphous In–Ga–Zn oxide (In:Ga:Zn = 2:1:3)", "cell": {"name": "cell 7, site 115", "atoms_with_no_defect": "In24 Ga12 Zn36 O90", "side_Å": 12.76, "film's_density_g/cm³": 6.06}, "charge": "+1", "hydrogen_is": "a hydroxyl", "atoms_within_4_Å_of_the_defect_or_described_below,_by_their_numbers_in_this_cell,_xyz_in_Å": "H 162: 0.00 0.00 0.00; O 126: 0.51 -0.05 0.83; O 86: 0.25 -1.37 -1.48; Zn 51: 1.26 -1.81 0.21; O 143: -2.16 0.49 0.47; Zn 64: -1.47 1.58 -0.94; Zn 70: -0.93 -0.14 2.22; Zn 67: 1.88 1.44 0.79; O 152: -0.09 1.51 -2.33; O 108: 2.82 1.20 -0.88; Zn 46: -2.94 -1.14 -0.52; O 76: 0.62 2.83 1.34; In 16: -0.34 -0.49 -3.24; Zn 39: 1.86 1.40 -2.56; O 142: 2.92 -1.51 1.15; O 159: 0.33 -3.51 0.29; O 89: -1.75 -1.82 2.52; Zn 55: -1.50 -3.18 1.23; In 17: -1.49 2.89 1.84; Zn 41: 3.68 -0.51 -0.44; In 18: -0.42 -3.29 -1.78; O 132: 0.87 -0.61 3.61; O 123: -2.32 -2.97 -0.63; O 115: -1.06 1.51 3.39; O 122: -1.59 3.55 -0.21; O 82: 2.61 1.38 2.63", "about_this_form": ["The film doesn't go back once this defect is undone, so its changes include a lasting rearrangement."], "atoms": [{"line": "O 1s of atom 126", "is": "a hydroxyl's O", "neighbours_(and_how_many_O_each_metal_has)": "Zn at 2.01 Å (5 O), Zn at 2.01 Å (4 O), Zn at 2.02 Å (4 O); H at 0.971 Å", "from_the_defect_Å": 0.97, "in_the_perfect_film": "Zn at 1.92 Å (4 O), Zn at 1.94 Å (4 O), Zn at 1.97 Å (5 O), Zn at 1.98 Å (4 O)", "moved_from_there_Å": 0.17, "initial-state_shift_in_r²SCAN_eV": 0.67, "of_which_the_change_from_the_perfect_film_eV": 1.19, "shift_with_the_hole_eV": {"r²SCAN": 1.41, "LAK": 1.54, "HSE06": 1.42}}, {"line": "Zn 2p of atom 64", "is": "the most changed metal within 4 Å", "neighbours": "O at 1.91, 1.96, 2.02 and 2.11 Å; nearest metal Zn at 2.77 Å", "from_the_defect_Å": 2.35, "in_the_perfect_film": "O at 1.94, 1.94, 1.98 and 2.17 Å; nearest metal Zn at 2.93 Å", "moved_from_there_Å": 1.25, "initial-state_shift_in_r²SCAN_eV": 0.53, "of_which_the_change_from_the_perfect_film_eV": 0.31, "shift_with_the_hole_eV": {"r²SCAN": 0.39, "LAK": 0.42, "HSE06": 0.39}}], "other_atoms_within_4_Å": {"columns": "the atom (and its neighbours), its distance from the defect in Å, its initial-state shift in r²SCAN, and the change in that from the perfect film, in eV", "rows": ["O 86 (In2Zn, was In2Zn2) 2.03 -0.34 -0.18", "Zn 51 (4 O) 2.22 0.22 0.15", "O 143 (Zn4) 2.26 0.03 0.28", "Zn 70 (5 O) 2.41 -0.24 0.21", "Zn 67 (4 O) 2.49 0.15 0.28", "O 152 (InZn3) 2.78 0.07 0.14", "O 108 (InZn3) 3.19 0.23 0.11", "Zn 46 (4 O) 3.19 -0.26 0.10", "O 76 (In2Zn) 3.20 -0.07 0.09", "In 16 (5 O) 3.29 0.07 -0.01", "Zn 39 (4 O) 3.46 0.14 -0.01", "O 142 (InZn3) 3.48 0.10 0.04", "O 159 (InZn3) 3.53 0.18 0.02", "O 89 (Zn3) 3.56 -0.60 -0.02", "Zn 55 (4 O) 3.72 -0.41 -0.06", "In 17 (5 O) 3.74 -0.13 0.00", "Zn 41 (4 O) 3.74 -0.40 0.04", "In 18 (6 O) 3.76 -0.07 -0.10", "O 132 (In2GaZn) 3.77 -0.14 0.04", "O 123 (InZn3) 3.82 -0.06 0.06", "O 115 (In2Zn) 3.86 0.06 0.09", "O 122 (In2Zn2, was In3Zn) 3.90 0.20 0.41", "O 82 (In2Zn2) 3.96 0.19 0.03"]}, "initial-state_shifts_in_r²SCAN_of_the_cell's_89_O_other_than_a_hydroxyl's": {"mean_change_from_the_perfect_film_of_the_13_within_4_Å_eV": 0.09, "greatest_eV": {"here": 0.85, "at_the_same_sites_in_the_perfect_film": 0.89}, "number_over_+0.8_eV": {"here": 3, "at_the_same_sites_in_the_perfect_film": 1}}, "rough_addition_to_the_shifts_beside_the_defect_if_it_were_alone,_with_no_background_or_free_carriers,_as_a_point_charge_in_the_film's_calculated_static_permittivity_eV": 0.18, "mean_seconds_for_one_hole_on_16_vCPUs,_with_the_last_two_starting_from_r²SCAN's_orbitals": {"the start in PBEsol": 238, "r²SCAN": 380, "LAK": 443, "HSE06": 2717}, "run_times": ["r²SCAN ground state, with core levels and field gradients, in VASP, 2 runs (162 to 163 atoms): 465 to 525 s each on 16 vCPUs (AMD EPYC, Intel Xeon).", "single points with a core hole in r²SCAN, then LAK, then HSE06, in VASP, 2 runs (163 atoms): 3,767 to 3,792 s each on 16 vCPUs (AMD EPYC, Intel Xeon).", "LAK ground state, with core levels and field gradients, in VASP (163 atoms): 772 s on 16 vCPUs (Intel Xeon).", "HSE06 ground state, with core levels and field gradients, in VASP (163 atoms): 2,281 s on 16 vCPUs (AMD EPYC)."]}